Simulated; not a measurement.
{"formula": "Sc3AlO", "space_group": "Pm-3m", "property": "surface energy and work function", "of": {"face": "(1 1 0)", "termination": "half a plane of Sc, with ScAlO at 1.54 Å beneath it as cut"}, "method": {"name": "r²SCAN on a slab", "program": "dft", "known_error": "In our r²SCAN tests, work functions were 0.2 eV too low on average and up to 0.7 (37 faces of 16 crystals), and five elements' mean surface energies within 21% of measurement; compounds' are untested."}, "notes": ["The surface stress is rough: in our test on one face of a metal, it went from 0.8 to 1.9 N/m with the mesh and the thickness.", "The cut leaves half of one plane on each side, and a face that ends in a whole plane can have very different values.", "The cut breaks 29.6 Sc–Sc (3.09 Å), 22.2 Sc–Al (3.09 Å) and 7.4 Sc–O (2.19 Å) bonds per nm², for the two new faces together.", "The slab is bare and stoichiometric. A learned potential (PET-OMat) chose its cut and starting positions, from which r²SCAN relaxed it. A reconstruction may have been missed, and no other thickness was tried."], "structure": {"cell": {"a": 4.371}, "sites": [["Sc", "3c", 0, 0.5, 0.5], ["Al", "1a", 0, 0, 0], ["O", "1b", 0.5, 0.5, 0.5]], "relaxed_in": "r²SCAN", "starting_structure": "a calculated one, made by putting other elements into a structure from the Materials Project or the Crystallography Open Database and relaxing it with the learned potential PET-OMat", "slab": {"atoms": 25, "thickness_A": 15.5, "surface_cell": {"a": 4.37, "b": 6.18, "gamma": 90.0}}}, "values": {"surface_energy_J_per_m2": 1.65, "work_function_eV": 2.82, "tensile_surface_stress_averaged_over_directions_N_per_m": 1.5, "outer_atoms_move_out_from_slab_middle_A": {"Sc": -0.24}}, "ground_state": {"method": "r²SCAN", "program": "dft", "energy_above_hull_meV_per_atom": 0, "magnetic_order": "none"}, "notes_on_the_results": {"notes": ["Another cut of this face gives 1.66 J/m², as the mean of its two sides."]}, "run_times": {"this_property": ["The learned potential PET-OMat, first guess at the structure, which DFT may not use (5 atoms): 6 s on 4 vCPUs (Intel Xeon).", "The learned potential PET-OMat, screening and relaxations of candidate slabs, 3 runs (at most 112 atoms): from 36 s (1 face) to 1.9 min (7 faces) on 16 vCPUs (AMD EPYC), summing to 3.3 min.", "r²SCAN relaxation in a fixed cell, 5 runs (cell with vacuum): from 20 s (20 atoms, 81 k-points, 4 steps) to 99 s (60 atoms, 24 k-points, 5 steps) on 16 vCPUs (AMD EPYC), summing to 3.6 min.", "r²SCAN single point, 6 runs: from 15 s (20 atoms, 169 k-points, cell with vacuum) to 77 s (60 atoms, 54 k-points, cell with vacuum) on 16 vCPUs, summing to 3.8 min.", "r²SCAN single point, 3 runs (5 atoms): from 10 s (2,535 k-points) to 25 s (2,457 k-points) on 4 vCPUs (AMD EPYC), summing to 58 s.", "Together these used 2.9 vCPU-hours.", "These runs were for 5 cuts of its faces together."]}}